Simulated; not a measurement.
{"formula": "FeRh2Cu2", "space_group": "R-3m", "property": "optical response and colour of a metal", "method": {"name": "r²SCAN", "program": "dft", "known_error": "In our tests on 21 metals, its reflectance near 633 nm missed the measured one by 4 percentage points in the median, but by 19 to 28 in copper, TiN and AuAl₂, and in an earlier test by 38 in VN."}, "notes": ["The spectrum is that of independent particles, without local fields or spin–orbit coupling. The free electrons' damping isn't calculated, but taken as 0.1 eV. The transitions between bands are smeared by 0.1 eV, and their lifetimes, which would smooth peaks and dips, are left out.", "A reflectance is a flat surface's at normal incidence, and the colour is that of its mirror reflection in daylight. They and ε are means over polarisations. The film is free-standing and has that mean ε, and the sunlight is AM1.5G. The sphere is far smaller than the wavelength, and a value for a range is a mean over photon energy. The dip is the lowest clear local minimum from 390 to 750 nm, and its place is only rough.", "r²SCAN puts the filled d bands of Cu too high, so any transitions from them begin too low, in a true metal by some tenths of an eV. These are the figures of the magnetic order that is given, and can change much with that order. The plasma energy and colour can be far off if the moments are false.", "The lowest plasmon is taken as the first energy at which ε₁ rises through zero with an ε₂ under 2, or under 5 if that zero is sharp.", "The remaining notes are on the crystal's structure and ground state.", "r²SCAN puts the magnetic metals Cr, Fe and Co too low in energy beside many of their compounds, so one that has been made can seem unstable, most of all where that element is among its competing phases.", "r²SCAN can give a metal moments that are too large, or that the real one lacks, and can choose the wrong order."], "caution": "The crystal's structure or ground state is in some doubt; see the notes after the results.", "structure": {"cell": {"a": 4.142, "c": 12.9}, "sites": [["Fe", "3a", 0, 0, 0], ["Rh", "6c", 0, 0, 0.3978], ["Cu", "6c", 0, 0, 0.1918]], "relaxed_in": "r²SCAN", "starting_structure": "a calculated one from the Alexandria database"}, "values": {"unscreened_plasma_energy_of_free_electrons_eV": 4.86, "polarisation_of_plasmon_and_onset": "none, as they are those of the mean ε", "lowest_plasmon_eV": null, "interband_onset_eV": null, "reflectance_percent": {"450 nm": 63, "550 nm": 62, "633 nm": 60, "650 nm": 60}, "permittivity_at_633_nm": {"ε1": -2.0, "ε2": 28}, "dip_in_reflectance": {"wavelength_nm": 660, "reflectance_percent": 60}, "interband_ε2": {"0.5 eV": 58, "0.75 eV": 46, "1 eV": 40, "1.25 eV": 38, "1.5 eV": 32, "2 eV": 28, "3 eV": 15, "5 eV": 6.3}, "plasmonic_quality_−ε1/ε2_at_633_nm": 0.07, "colour_CIELAB": {"L*": 83, "a*": -2, "b*": 0, "C*": 2}, "sunlight_absorbed_by_an_opaque_piece_percent": 35, "daylight_through_a_10_nm_film_percent": 15, "width_of_hyperbolic_range_eV": 0.0, "absorption_of_a_small_sphere_in_water_um2_per_um3": {"400 to 700 nm": 12, "700 to 1350 nm": 4.1}, "mean_interband_ε2_from_800_to_2500_nm": 41}, "ground_state": {"method": "r²SCAN", "program": "dft", "energy_above_hull_meV_per_atom": 98, "magnetic_order": "ferromagnetic"}, "notes_on_the_results": {"notes": ["The free electrons' plasma energy is 4.86 eV (4.8 across c and 4.9 along c). The mean ε₁ first rises through zero at 8.17 eV, but with an ε₂ of 3.0 that is too damped to count as a plasmon. With such a loss a zero counts only if its width is under a fifth of its energy, and this one's width is 5.64 eV. The mean ε has no plasmon up to 24 eV.", "The mean ε₂ of the transitions between bands is already over 1 at 0.3 eV, the lowest energy that is looked at, so no onset is given.", "At 633 nm, depending on the polarisation, it reflects 60% across c and 62% along c, a contrast of 2 points.", "The absorption of a small sphere of it in water has no strong, clear peak between 0.5 and 5 eV, but rises to 83 μm² per μm³ by 5 eV. The sphere's plasmon needs ε₁ near −3.5 and a small ε₂.", "From 7.50 eV to 7.87 eV, ε₁ is negative for one polarisation and positive for another, and that is the widest of several such stretches. But to count as hyperbolic it has to be larger in size than ε₂ in both, and no such range is 0.05 eV wide. Within that stretch it comes nearest at 7.60 eV, where ε is −0.31 + 2.9i across c and 0.36 + 3.1i along c.", "The remaining notes are on the crystal's structure and ground state.", "The ground state leaves out spin–orbit coupling, which is strong on Rh, and can change or remove the moments, and with them the order and any gap."]}, "run_times": {"this_property": ["r²SCAN single point with independent-particle optics (5 atoms, 1,600 k-points, 84 bands, k·p interpolation between the k-points, spin-polarised): 3.0 min on 4 vCPUs (Intel Xeon)."]}}